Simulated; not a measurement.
{"formula": "Bi3CmS6", "space_group": "P2_1/m", "property": "magnetic ground state among collinear orders", "method": {"name": "r²SCAN+rVV10", "program": "dft", "known_error": "On compounds of Ce, Yb and the actinides in our tests, it told rightly whether a magnet has a net moment or is an antiferromagnet in 29 of 41, and gave moments to 30 of 43 that have no magnetic order."}, "notes": ["The moments are spins alone, and a site's is that within a sphere whose radius is about 0.4 of its atom's shortest bond.", "The values with spin–orbit coupling rest on a further run, with no atom moved and the spins started along c. All the others leave it out.", "Nearly all the compounds of Cm from which the hull is built are copies of like elements' compounds, so a missing competing phase is likelier than usual.", "Without spin–orbit coupling, the gap in r²SCAN+rVV10 of a compound of Pb, Bi or Po can be far wider than the real one, as it is in PbTe and Bi₂Te₃.", "With spin–orbit coupling a gap in r²SCAN+rVV10 is usually too narrow, so it needn't be nearer the real one than the gap without."], "caution": "Some of these results are doubtful; see the notes after them.", "structure": {"cell": {"a": 11.445, "b": 3.971, "c": 11.586, "beta": 105.66}, "sites": [["Bi", "2e", 0.0719, 0.25, 0.1659], ["Bi", "2e", 0.3454, 0.25, 0.9096], ["Bi", "2e", 0.8084, 0.25, 0.5152], ["Cm", "2e", 0.4614, 0.25, 0.313], ["S", "2e", 0.0308, 0.25, 0.3827], ["S", "2e", 0.0874, 0.25, 0.9099], ["S", "2e", 0.3927, 0.25, 0.5391], ["S", "2e", 0.5694, 0.25, 0.8842], ["S", "2e", 0.6938, 0.25, 0.2469], ["S", "2e", 0.7356, 0.25, 0.7135]], "relaxed_in": "r²SCAN+rVV10", "starting_structure": "a guess, made by putting other elements into another crystal's structure, with its cell estimated from like compounds, by learned potentials and a fit to DFT's volumes"}, "values": {"magnetic_order": "antiferromagnetic", "kind_of_order_is_decided_in_this_method": true, "net_moment_μB_per_formula_unit": 0.0, "site_moments_μB": {"Cm": [6.74, -6.74]}, "with_spin_orbit": {"sizes_of_spin_moments_μB": {"Cm": 6.57}}, "without_it_on_the_same_k_points": {"sizes_of_spin_moments_μB": {"Cm": 6.74}}, "list_of_orders": [{"order": "the ground state's order (spins opposed in all of the Cm–Cm pairs at 3.97 Å, half at 4.63 Å, half at 7.80 Å and half at 11.26 Å)", "energy_meV_per_magnetic_atom": -1.4}, {"order": "spins opposed in none of the Cm–Cm pairs at 3.97 Å, all at 4.63 Å, none at 7.80 Å and none at 11.26 Å", "energy_meV_per_magnetic_atom": -0.8}, {"order": "spins opposed in none of the Cm–Cm pairs at 3.97 Å, all at 4.63 Å, all at 7.80 Å and none at 11.26 Å", "energy_meV_per_magnetic_atom": -0.8}, {"order": "spins opposed in none of the Cm–Cm pairs at 3.97 Å, all at 4.63 Å, all at 7.80 Å and all at 11.26 Å", "energy_meV_per_magnetic_atom": -0.8}, {"order": "parallel spins", "energy_meV_per_magnetic_atom": 0}]}, "ground_state": {"method": "r²SCAN+rVV10", "program": "dft", "energy_above_hull_meV_per_atom": 10}, "notes_on_the_results": {"notes": ["By their coarse meshes of k-points, the list's energies can be several meV off.", "Spins are opposed in all of the Cm–Cm pairs at 3.97 Å and in half at 4.63 Å. The spins form (010) layers 2.0 Å apart, two up and two down.", "This is the lowest state found from nine collinear starts. The list's distances and energies, per Cm, are from rougher runs with fewer k-points, on the structure relaxed from parallel spins. With the two compared states relaxed and with the full k-points, this state lies 1.5 meV per Cm below parallel spins. The list leaves out further states, from −0.8 up.", "The ground state's band edges weren't searched for again with spin–orbit coupling, so its gap with that may be too wide."]}}